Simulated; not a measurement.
{"formula": "SiC", "space_group": "F-43m", "property": "core-level shift in X-ray photoemission", "of": {"line": "Si 2p", "reference": "silicon, in space group 227"}, "method": {"name": "r²SCAN without spin–orbit coupling, with a core electron taken out of one atom in a supercell of 54 atoms, and the valence electrons relaxed (ΔSCF). Our own script subtracts the reference crystal's result", "program": "VASP 6.6.1, with our DFT code and pydefect 0.10.1 for a charged supercell's images", "known_error": "In our tests on 31 lines of mostly covalent crystals with a gap and no oxygen or halogen, it missed the measured shifts by 0.3 eV on average, usually too high, and by about 0.9 in diamond, AlN and ZnS, while in ionic oxides most shifts were about 1 eV too high."}, "notes": ["The hole leaves the supercell charged. The screening part includes a correction of +0.39 eV for its periodic images, with the electrons' permittivity of 6.5 that our DFT code gives in r²SCAN.", "Counted from the valence band's top, as the known error's measurements of such crystals are too, a shift tells as much of that top as of the atom's charge. Counted from the Fermi level, as most spectra are, the line would lie higher by up to that top's real distance from the conduction band. The top is r²SCAN's, whose error differs between kinds of state, so a small shift between two crystals with unlike tops may be the functional's.", "The reference is counted from its valence band's top, so the shift is higher than it would be from its Fermi level, by up to its gap. The reference's hole is corrected for its periodic images, and that is subtracted with it.", "A positive shift is a higher binding energy than the reference's. The initial-state part is from the level's depth in the ground state, and the screening part is positive where the hole is screened less well than in the reference. Satellites, vibrations and surfaces are left out.", "The level's depth is from the crystal's own cell, and the screening part from two runs of the supercell with the same settings, with the hole and without. There the hole's atom is a species of its own, and the others may have softer PAW files.", "The reference was calculated at its measured structure.", "The remaining notes are on the crystal's structure and ground state.", "The gap in r²SCAN is typically 20 to 30% too narrow, by our tests."], "caution": "The crystal's structure or ground state is in some doubt; see the notes after the results.", "values": {"binding_energy_from_the_valence_band_top_eV": 99.09, "binding_energy_shift_eV": 0.3, "initial_state_part_eV": -0.54, "screening_part_eV": 0.84, "counted_from": "the valence band's top", "reference_counted_from": "the valence band's top"}, "structure": {"cell": {"a": 4.356}, "sites": [["Si", "4a", 0, 0, 0], ["C", "4c", 0.25, 0.25, 0.25]], "relaxed_in": "r²SCAN", "starting_structure": "a measured one from the Crystallography Open Database"}, "ground_state": {"method": "r²SCAN", "program": "our DFT code", "energy_above_hull_meV_per_atom": 0, "magnetic_order": "none"}, "notes_on_the_results": {"notes": ["The remaining notes are on the crystal's structure and ground state.", "One structure of this formula that might lie lower, SiC (space group R3m, with 98 atoms in its primitive cell), went uncalculated, so the energy above the hull may be too low."]}, "run_times": {"this_property": ["Our DFT code, r²SCAN DFPT permittivity and Born charges with their ground state, 2 runs (2 atoms): 3 s (9×9×9 k-mesh, 9×9×9 k-mesh for the density and further k-points of its own for the field's response) and 6 s (10×10×10 k-mesh, 10×10×10 k-mesh for the density and further k-points of its own for the field's response) on 4 vCPUs (AMD EPYC).", "pydefect, image-charge correction, 2 runs: 2 s each on 4 vCPUs (AMD EPYC).", "Its runs, timed or not, include those on its reference."]}}